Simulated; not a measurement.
{"material": "amorphous B₀.₉Si₀.₁O₀.₃₄N₀.₈ on 4H-SiC", "family": "amorphous insulators on GaN and silicon carbide", "design": {"channel": "4H-SiC", "host": "B", "guest": "Si", "share": 0.1, "nitrogen": 0.7}, "what": "one cell of amorphous B₀.₉Si₀.₁O₀.₃₄N₀.₈", "formula": "B61N55O23Si7", "method": "Quenched from the melt with the learned potential PET-MAD, which also gave the vibrations, and relaxed with its cell in r²SCAN (our DFT code). The gap with vibrations is from one snapshot, so its difference from the gap at rest is noisy. A gap is at Γ. It passes over one filled level for every 20 anions, and up to as many empty ones that are spread over fewer than ten atoms. The optical permittivity is from r²SCAN in VASP.", "check_against_measurements": {"summary": "Barriers for holes were compared with 18 photoemission values from three groups, mostly of simple oxides on GaN. A change of insulator within one group's values was 0.63 eV off, against 1.03 eV for predicting no change, but among the metal oxides alone it was hardly better than predicting no change. Barriers for electrons failed the same check (1.6 eV off, no better than no change), and oxynitrides, the interface's own dipole and the other properties are unchecked.", "properties": {"barrier for holes": {"bar": "missed, with an error in a change of 0.63 eV, where 0.5 was allowed and predicting no change gives 1.03", "least_change_taken_as_resolved": "0.65 eV"}}, "failed": {"barrier for electrons": "an error in a change of 1.63 eV, against a bar of 0.50 and 1.60 for predicting no change"}}, "known_limit": "Against 12 measured cases on GaN and SiC, ten of this method's conduction edges were within about 0.8 eV, as often high as low. MgO's was about 3 eV too low, and that of an oxide of Al and Ti 1.5 eV too high. So a change in the barrier for electrons between insulators was no better than predicting none.", "caveats": ["By our own rule, a cell is partly crystallised if its cations' strongest Bragg peak is over half a perfect crystal's. Glassy ones have 0.15 to 0.4 of it, and some lie between.", "The hybrid's gaps of these glasses can miss those of real films by about 2 eV either way. Silica's is 9.9 eV against a measured 8.9 (Afanas'ev and Stesmans, 2000), and MgO's barriers on GaN are 2.3 eV for holes and 0.1 for electrons, against a measured 1.2 and 2.8 (Supardan and colleagues, 2019)."], "quench_ps": 14.1, "partly_crystallised": false, "density_g_cm3": 2.13, "optical_permittivity_zz": 3.198, "gap_ev": {"r2scan": 3.629, "hse06": 4.505, "dielectric_dependent_pbe0": 5.841, "dielectric_dependent_pbe0_with_vibrations": 5.555}, "cations": {"B": {"anions_around": 2.967, "median_bond_angstrom": 1.449}, "Si": {"anions_around": 4.0, "median_bond_angstrom": 1.726}}, "largest_force_left_ev_angstrom": 0.061, "structure_from_learned_potential": {"lattice_angstrom": [[11.609, 0.0, 0.0], [0.0, 11.609, 0.0], [0.0, 0.0, 11.609]], "sites_fractional": [["O", 0.9406, 0.4021, 0.8991], ["N", 0.6798, 0.949, 0.8124], ["B", 0.59, 0.2045, 0.0611], ["N", 0.6718, 0.9316, 0.5887], ["B", 0.4865, 0.3583, 0.9553], ["N", 0.1894, 0.6721, 0.4297], ["B", 0.5586, 0.4058, 0.1635], ["B", 0.7759, 0.2607, 0.7041], ["B", 0.2227, 0.3344, 0.522], ["O", 0.3756, 0.5221, 0.5315], ["B", 0.8304, 0.4204, 0.1843], ["N", 0.1714, 0.705, 0.719], ["B", 0.056, 0.7248, 0.7553], ["N", 0.5712, 0.7913, 0.7074], ["B", 0.8608, 0.7571, 0.4687], ["B", 0.0433, 0.9276, 0.7471], ["N", 0.6283, 0.1222, 0.9765], ["N", 0.3921, 0.2726, 0.9283], ["N", 0.8589, 0.5437, 0.2118], ["N", 0.1638, 0.3615, 0.8969], ["N", 0.04, 0.9991, 0.2305], ["B", 0.2548, 0.5942, 0.2167], ["B", 0.1963, 0.0719, 0.8331], ["O", 0.4176, 0.1597, 0.4824], ["B", 0.4402, 0.047, 0.4537], ["B", 0.8747, 0.3775, 0.5482], ["N", 0.1397, 0.638, 0.2261], ["B", 0.2654, 0.1623, 0.6599], ["B", 0.995, 0.2532, 0.4393], ["N", 0.954, 0.3714, 0.4546], ["B", 0.9744, 0.0318, 0.1236], ["N", 0.6302, 0.197, 0.3421], ["B", 0.3649, 0.2258, 0.4028], ["N", 0.8558, 0.7128, 0.3533], ["O", 0.4549, 0.8177, 0.1334], ["Si", 0.4188, 0.1528, 0.8513], ["B", 0.8356, 0.7949, 0.2603], ["B", 0.6654, 0.8718, 0.9106], ["B", 0.8061, 0.016, 0.3149], ["N", 0.2566, 0.289, 0.6356], ["B", 0.6517, 0.0938, 0.4065], ["O", 0.8285, 0.1034, 0.2384], ["B", 0.7498, 0.6491, 0.9231], ["O", 0.1099, 0.0493, 0.4169], ["N", 0.5007, 0.8191, 0.4986], ["N", 0.5574, 0.0154, 0.4304], ["N", 0.7911, 0.474, 0.5662], ["Si", 0.2629, 0.5427, 0.4455], ["B", 0.1002, 0.8914, 0.2332], ["O", 0.8055, 0.9046, 0.2814], ["B", 0.9116, 0.8033, 0.6184], ["O", 0.4415, 0.0373, 0.9352], ["B", 0.8547, 0.6344, 0.1202], ["B", 0.9764, 0.685, 0.948], ["N", 0.296, 0.1196, 0.7736], ["B", 0.0382, 0.3502, 0.8597], ["B", 0.3341, 0.2712, 0.2003], ["N", 0.3326, 0.6465, 0.1303], ["N", 0.511, 0.5532, 0.3711], ["B", 0.4045, 0.8462, 0.4154], ["B", 0.991, 0.2559, 0.6469], ["N", 0.9884, 0.1924, 0.3311], ["N", 0.3552, 0.7812, 0.3179], ["O", 0.1529, 0.8497, 0.33], ["N", 0.0046, 0.5621, 0.3829], ["B", 0.4004, 0.5442, 0.0876], ["N", 0.0513, 0.2975, 0.7461], ["B", 0.5813, 0.2983, 0.7633], ["B", 0.3916, 0.5482, 0.8836], ["N", 0.6229, 0.3947, 0.2741], ["B", 0.1001, 0.7049, 0.1254], ["N", 0.3528, 0.9581, 0.4563], ["O", 0.2681, 0.2864, 0.4236], ["N", 0.5912, 0.9053, 0.0044], ["B", 0.5945, 0.4616, 0.3751], ["N", 0.0054, 0.1369, 0.0672], ["N", 0.3105, 0.5274, 0.3051], ["B", 0.0975, 0.1231, 0.0078], ["Si", 0.8314, 0.4686, 0.9524], ["N", 0.5576, 0.3844, 0.8489], ["B", 0.0423, 0.458, 0.4421], ["B", 0.8318, 0.5799, 0.5792], ["N", 0.8756, 0.6861, 0.5758], ["B", 0.581, 0.9158, 0.504], ["N", 0.8139, 0.3127, 0.2588], ["O", 0.9429, 0.8018, 0.9568], ["O", 0.5498, 0.1462, 0.1586], ["B", 0.9016, 0.5976, 0.3196], ["N", 0.6695, 0.3301, 0.6758], ["O", 0.2929, 0.6045, 0.8536], ["N", 0.3789, 0.75, 0.681], ["N", 0.9903, 0.8273, 0.7079], ["B", 0.1231, 0.1109, 0.5161], ["N", 0.5888, 0.446, 0.5043], ["N", 0.785, 0.1738, 0.7844], ["N", 0.8565, 0.7557, 0.1449], ["N", 0.2215, 0.0799, 0.5798], ["B", 0.881, 0.2071, 0.2698], ["Si", 0.4721, 0.7293, 0.7998], ["B", 0.9003, 0.8405, 0.0578], ["O", 0.8989, 0.955, 0.0759], ["B", 0.4846, 0.5133, 0.4861], ["O", 0.0052, 0.652, 0.832], ["O", 0.7047, 0.7549, 0.9097], ["B", 0.2671, 0.9666, 0.5463], ["B", 0.2581, 0.7768, 0.6635], ["N", 0.8668, 0.8708, 0.5225], ["N", 0.1053, 0.0053, 0.7912], ["B", 0.0469, 0.0803, 0.3238], ["B", 0.6484, 0.8899, 0.7052], ["B", 0.5953, 0.5034, 0.8488], ["B", 0.6733, 0.4134, 0.589], ["N", 0.5422, 0.1772, 0.7721], ["N", 0.8722, 0.2879, 0.629], ["O", 0.2239, 0.8695, 0.5983], ["B", 0.2323, 0.7672, 0.3564], ["B", 0.6968, 0.2946, 0.2947], ["Si", 0.2804, 0.3464, 0.9867], ["Si", 0.186, 0.3586, 0.7457], ["O", 0.1928, 0.1064, 0.951], ["N", 0.478, 0.5017, 0.1691], ["Si", 0.6693, 0.1084, 0.83], ["O", 0.4397, 0.7815, 0.9272], ["B", 0.4329, 0.5315, 0.2823], ["N", 0.4992, 0.5859, 0.8346], ["B", 0.3824, 0.7479, 0.1926], ["B", 0.55, 0.0224, 0.9815], ["N", 0.7658, 0.0435, 0.4306], ["B", 0.2186, 0.5969, 0.7638], ["N", 0.159, 0.4433, 0.4874], ["N", 0.0457, 0.2045, 0.5419], ["B", 0.4815, 0.7849, 0.6174], ["N", 0.7129, 0.5363, 0.8804], ["B", 0.4922, 0.8299, 0.0217], ["O", 0.0975, 0.8234, 0.1347], ["B", 0.7728, 0.9561, 0.5187], ["N", 0.2633, 0.3119, 0.1259], ["B", 0.5276, 0.1897, 0.2636], ["N", 0.409, 0.2289, 0.2856], ["N", 0.5622, 0.331, 0.0639], ["N", 0.8585, 0.6124, 0.9926], ["O", 0.8048, 0.3999, 0.0711], ["O", 0.1929, 0.4956, 0.7133], ["N", 0.3867, 0.47, 0.982], ["O", 0.0641, 0.6497, 0.0306], ["B", 0.102, 0.631, 0.3474]]}, "structure_after_r2scan": {"lattice_angstrom": [[11.862, -0.014, -0.114], [-0.014, 11.396, -0.133], [-0.114, -0.133, 11.505]], "sites_fractional": [["O", 0.9479, 0.3972, 0.9073], ["N", 0.6862, 0.9484, 0.8173], ["B", 0.5886, 0.2083, 0.0652], ["N", 0.6724, 0.9302, 0.5908], ["B", 0.4881, 0.3597, 0.9557], ["N", 0.1912, 0.6731, 0.4263], ["B", 0.5595, 0.4137, 0.1662], ["B", 0.7761, 0.265, 0.7091], ["B", 0.2185, 0.3354, 0.5218], ["O", 0.3711, 0.5207, 0.5328], ["B", 0.8271, 0.4176, 0.1799], ["N", 0.1736, 0.7095, 0.7228], ["B", 0.0576, 0.7244, 0.7523], ["N", 0.5666, 0.797, 0.7107], ["B", 0.8606, 0.7578, 0.4658], ["B", 0.0466, 0.9303, 0.745], ["N", 0.6273, 0.1227, 0.9813], ["N", 0.3961, 0.2702, 0.9276], ["N", 0.8605, 0.5415, 0.2061], ["N", 0.168, 0.3597, 0.9009], ["N", 0.0354, 0.9975, 0.2269], ["B", 0.2549, 0.5926, 0.2142], ["B", 0.2063, 0.0699, 0.8303], ["O", 0.416, 0.1686, 0.4915], ["B", 0.4391, 0.0537, 0.4606], ["B", 0.8728, 0.3783, 0.552], ["N", 0.1423, 0.6374, 0.2229], ["B", 0.2648, 0.1635, 0.6574], ["B", 0.9906, 0.2538, 0.4434], ["N", 0.9533, 0.3748, 0.4615], ["B", 0.9776, 0.0289, 0.1149], ["N", 0.6287, 0.2026, 0.3466], ["B", 0.3626, 0.2295, 0.4078], ["N", 0.8571, 0.7122, 0.3496], ["O", 0.4637, 0.8127, 0.1392], ["Si", 0.4244, 0.1487, 0.8482], ["B", 0.8353, 0.7943, 0.2563], ["B", 0.6691, 0.8691, 0.9142], ["B", 0.7989, 0.0163, 0.3152], ["N", 0.2523, 0.2916, 0.6369], ["B", 0.6481, 0.0984, 0.4112], ["O", 0.8218, 0.1031, 0.2394], ["B", 0.7547, 0.6439, 0.9182], ["O", 0.0968, 0.0437, 0.4185], ["N", 0.4978, 0.8226, 0.5007], ["N", 0.5539, 0.0217, 0.4382], ["N", 0.7854, 0.4721, 0.5645], ["Si", 0.261, 0.5418, 0.4432], ["B", 0.0995, 0.8914, 0.2297], ["O", 0.7972, 0.9023, 0.2808], ["B", 0.91, 0.8047, 0.6199], ["O", 0.4469, 0.0319, 0.9317], ["B", 0.8597, 0.6316, 0.115], ["B", 0.979, 0.6796, 0.9416], ["N", 0.3015, 0.1165, 0.7689], ["B", 0.0424, 0.3448, 0.8664], ["B", 0.3377, 0.2736, 0.2038], ["N", 0.3301, 0.6464, 0.1283], ["N", 0.5055, 0.5593, 0.3774], ["B", 0.4037, 0.851, 0.4173], ["B", 0.9871, 0.2529, 0.652], ["N", 0.9812, 0.1932, 0.332], ["N", 0.3539, 0.7842, 0.3172], ["O", 0.1554, 0.8523, 0.3257], ["N", 0.007, 0.5631, 0.3778], ["B", 0.4029, 0.5478, 0.0865], ["N", 0.0515, 0.2892, 0.7521], ["B", 0.5833, 0.2941, 0.7622], ["B", 0.3988, 0.5454, 0.8771], ["N", 0.622, 0.4025, 0.279], ["B", 0.1023, 0.7016, 0.1199], ["N", 0.3528, 0.9636, 0.4582], ["O", 0.2633, 0.2847, 0.4229], ["N", 0.5941, 0.9017, 0.0063], ["B", 0.5896, 0.4688, 0.3814], ["N", 0.018, 0.128, 0.0565], ["N", 0.3109, 0.5252, 0.3028], ["B", 0.1116, 0.1144, 0.0043], ["Si", 0.8325, 0.4593, 0.9475], ["N", 0.5577, 0.3812, 0.8483], ["B", 0.0409, 0.4612, 0.4428], ["B", 0.8278, 0.5796, 0.5766], ["N", 0.8769, 0.6845, 0.5725], ["B", 0.5781, 0.9195, 0.5077], ["N", 0.8079, 0.3144, 0.2586], ["O", 0.9455, 0.7984, 0.9529], ["O", 0.5453, 0.152, 0.1617], ["B", 0.9035, 0.5958, 0.3158], ["N", 0.6698, 0.3295, 0.6767], ["O", 0.3027, 0.5987, 0.8422], ["N", 0.3777, 0.7554, 0.6826], ["N", 0.9919, 0.8278, 0.7071], ["B", 0.1153, 0.1086, 0.518], ["N", 0.5834, 0.4511, 0.5105], ["N", 0.7829, 0.182, 0.794], ["N", 0.8606, 0.7551, 0.1407], ["N", 0.2166, 0.0816, 0.5763], ["B", 0.8743, 0.2077, 0.2712], ["Si", 0.4722, 0.73, 0.8004], ["B", 0.9003, 0.839, 0.0527], ["O", 0.8948, 0.9564, 0.0704], ["B", 0.4789, 0.5162, 0.4909], ["O", 0.0057, 0.6475, 0.8234], ["O", 0.7093, 0.7513, 0.9103], ["B", 0.2649, 0.9682, 0.5428], ["B", 0.2584, 0.7794, 0.6638], ["N", 0.8636, 0.8725, 0.5248], ["N", 0.112, 0.0091, 0.7862], ["B", 0.0372, 0.0783, 0.3241], ["B", 0.6501, 0.8901, 0.7081], ["B", 0.5979, 0.5007, 0.8443], ["B", 0.6695, 0.4138, 0.5909], ["N", 0.5455, 0.1706, 0.7698], ["N", 0.8715, 0.2906, 0.6353], ["O", 0.225, 0.8678, 0.5918], ["B", 0.2328, 0.7678, 0.3518], ["B", 0.6944, 0.3002, 0.2976], ["Si", 0.2873, 0.345, 0.9859], ["Si", 0.1802, 0.3577, 0.748], ["O", 0.2075, 0.0991, 0.9518], ["N", 0.4786, 0.5094, 0.1717], ["Si", 0.6723, 0.1092, 0.8358], ["O", 0.441, 0.777, 0.9321], ["B", 0.4305, 0.5365, 0.2843], ["N", 0.5045, 0.5843, 0.8297], ["B", 0.3834, 0.7482, 0.1939], ["B", 0.5525, 0.0199, 0.9821], ["N", 0.7588, 0.044, 0.4317], ["B", 0.2171, 0.5975, 0.7628], ["N", 0.157, 0.4443, 0.4852], ["N", 0.0379, 0.2013, 0.546], ["B", 0.4778, 0.7908, 0.6196], ["N", 0.716, 0.5299, 0.8725], ["B", 0.4977, 0.8256, 0.0266], ["O", 0.0987, 0.8224, 0.1286], ["B", 0.7692, 0.957, 0.5208], ["N", 0.2707, 0.3145, 0.1262], ["B", 0.5258, 0.1954, 0.2692], ["N", 0.4095, 0.2325, 0.2927], ["N", 0.5631, 0.336, 0.0661], ["N", 0.8618, 0.6067, 0.9867], ["O", 0.8017, 0.3918, 0.0655], ["O", 0.1764, 0.4964, 0.7162], ["N", 0.3945, 0.4715, 0.9793], ["O", 0.0658, 0.6432, 0.0237], ["B", 0.1034, 0.6306, 0.3439]]}, "run_times": ["r²SCAN and HSE06 on the channel's crystal in our DFT code (8 atoms): 8 s on 16 vCPUs (Intel Xeon).", "melt, quench and vibrations of the glass with PET-MAD, 6 runs (146 atoms): 2,178 to 2,902 s each on 4 vCPUs (AMD EPYC).", "r²SCAN relaxation of the glass in our DFT code, 5 runs (146 atoms): 243 to 672 s each on 16 vCPUs (Intel Xeon).", "levels of the glass in our DFT code, once with HSE06 and twice with dielectric-dependent PBE0, 5 runs (146 atoms): 299 to 509 s each on 16 vCPUs (Intel Xeon).", "r²SCAN relaxation of the glass in our DFT code, with no result: 959 s on 16 vCPUs (Intel Xeon).", "melt and quench of the insulator on the channel with PET-MAD, 10 runs (323 atoms): 762 to 2,171 s each on 16 vCPUs (AMD EPYC, Intel Xeon).", "r²SCAN relaxation of the stack in our DFT code, 10 runs (419 atoms): 166 to 948 s each on 16 vCPUs (Intel Xeon)."]}